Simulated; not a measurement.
{"formula": "C12H20", "space_group": "P-1", "property": "effective masses", "method": {"name": "r²SCAN+rVV10 without spin–orbit coupling or phonons, as the bare bands' conductivity masses, averaged over each edge's carriers at 300 K", "program": "The DFT code and BoltzTraP2 26.3.1"}, "notes": ["A carrier's mass is the harmonic mean over directions.", "The distance to the next band is the least at one k-point, among the states within 0.1 eV of the edge.", "The remaining notes are on the crystal's structure and ground state.", "In a crystal of molecules, the gap in r²SCAN+rVV10 was typically 35 to 45% narrower than by G₀W₀ in our tests."], "caution": "Some of these results are doubtful; see the notes after them.", "structure": {"cell": {"a": 5.114, "b": 6.048, "c": 8.229, "alpha": 71.07, "beta": 76, "gamma": 74.88}, "sites": [["C", "2i", 0.0059, 0.416, 0.2872], ["C", "2i", 0.0316, 0.4493, 0.5807], ["C", "2i", 0.1486, 0.1876, 0.6514], ["C", "2i", 0.2583, 0.5427, 0.7848], ["C", "2i", 0.3673, 0.2779, 0.8599], ["C", "2i", 0.4134, 0.147, 0.7224], ["H", "2i", -0.0037, 0.1087, 0.76], ["H", "2i", 0.0794, 0.2255, 0.3393], ["H", "2i", 0.165, 0.4791, 0.1771], ["H", "2i", 0.1866, 0.0896, 0.5551], ["H", "2i", 0.2184, 0.6383, 0.8835], ["H", "2i", 0.2182, 0.2036, 0.9725], ["H", "2i", 0.4156, 0.6182, 0.6796], ["H", "2i", 0.426, 0.7875, 0.3849], ["H", "2i", 0.4421, 0.7502, 0.0912], ["H", "2i", 0.4864, 0.9559, 0.7763]], "relaxed_in": "r²SCAN+rVV10", "starting_structure": "a measured one from the Crystallography Open Database"}, "values": {"electron_mass_mₑ": 0.86, "electron_masses_by_direction_mₑ": {"at 17° from the normal to the ab plane": 0.51, "at 15° from b": 0.98, "at 16° from a": 1.9}, "electron_density_of_states_mass_mₑ": 0.96, "effective_density_of_conduction_states_at_300_K_per_cm3": 2.4e+19, "conduction_bottom_at": "Γ", "distance_to_the_next_conduction_band_eV": 1.58, "hole_mass_mₑ": 4.9, "hole_masses_by_direction_mₑ": {"at 6° from a": 2.6, "at 4° from the normal to the ab plane": 5.2, "at 18° from the normal to the ac plane": 29}, "hole_density_of_states_mass_mₑ": 7.4, "effective_density_of_valence_states_at_300_K_per_cm3": 5.1e+20, "valence_top_at": "Γ", "distance_to_the_next_valence_band_eV": 1.34}, "ground_state": {"method": "r²SCAN+rVV10", "program": "dft", "energy_above_hull_meV_per_atom": 68, "magnetic_order": "none"}, "notes_on_the_results": {"notes": ["The remaining notes are on the crystal's structure and ground state.", "Its volume ends 6% smaller than in the measured structure from which it began. The calculation leaves out thermal and zero-point expansion."], "on_the_method": {"known_error": "We have no test on crystals of molecules or on bands as narrow as its holes', whose masses depend strongly on the functional, and whose real carriers often hop as small polarons."}}, "run_times": {"this_property": ["r²SCAN+rVV10 single point with band energies, 6 runs (32 atoms, 48 k-points): from 5 s (bands at 1 k-point) to 11 s (bands at 320 k-points) on 16 vCPUs (AMD EPYC), summing to 53 s.", "BoltzTraP2, band interpolation and Boltzmann transport (32 atoms, 2 bands, 652 irreducible k-points): 9 s on 4 vCPUs (AMD EPYC).", "Together these used 15 vCPU-minutes."]}}